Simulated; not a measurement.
{"formula": "CoP3O9", "space_group": "P-1", "property": "orbital make-up of the electronic states", "method": {"name": "r²SCAN+U (U = 2.3 eV on Co), with Löwdin's projections of the states", "program": "our DFT code", "known_error": "In our tests on eleven compounds of Cr to Ni, VASP's U, which acts on other orbitals than our DFT code's, gave the d states 1 to 9 points more of the valence edge, in one made the lowest empty state another band's, and moved the d states' centre up by up to 0.4 eV and the anion's p down by up to 0.6 in the five where those were compared, while another choice of orbitals often changes a share by 10 to 60% of itself."}, "notes": ["Our DFT code projects the states on free atoms' orbitals, made orthogonal by Löwdin's method, and our own script averages over energy, so counts and shares are approximate.", "A shell's centre is the mean energy of the middle 80% of its filled states, over all its element's atoms, and its marks are the means around their 10% and 90% points. Its count includes its share of the bonds, so a formally empty shell has one too.", "Energies are from the valence-band top, and states are counted down to −12 eV. A shell may have gaps between its marks, so its centre is a mean and needn't be a level. Weight in a distant band can pull a mark far out, and the centre too.", "The U lowers the filled states of the shell that it acts on and raises the empty ones, so these figures depend on its size.", "The shares of the highest filled and the lowest empty state are means over any states that are degenerate with them. Those within 0.3 eV can differ, since a flatter band nearby can outweigh that state.", "The rest of the states lies in shells that aren't named, such as most elements' outer s, or in no orbital, as between the atoms. Most metals' empty p shells aren't projected on, so their neighbours' counts and shares take in part of that weight.", "The remaining notes are on the crystal's structure and ground state.", "In our tests on oxides, the gap in r²SCAN with a U missed measured ones by 0.5 eV on average, and was about as often too wide as too narrow.", "r²SCAN+U can choose the wrong magnetic order, or give one to a crystal that really has none."], "caution": "Some of these results are doubtful; see the notes after them.", "structure": {"cell": {"a": 9.432, "b": 9.37, "c": 9.439, "alpha": 109.39, "beta": 105.69, "gamma": 108.76}, "sites": [["Co", "2i", 0.087, 0.2954, 0.1955], ["Co", "2i", 0.2534, 0.7795, 0.7298], ["P", "2i", -0.0042, 0.6096, 0.35], ["P", "2i", 0.0698, 0.8183, 0.1862], ["P", "2i", 0.1868, 0.0937, 0.9336], ["P", "2i", 0.2991, 0.4462, 0.5916], ["P", "2i", 0.4146, 0.6423, 0.286], ["P", "2i", 0.4933, 0.8347, 0.0904], ["O", "2i", 0.0231, 0.6464, 0.208], ["O", "2i", 0.0304, 0.5704, 0.6916], ["O", "2i", 0.063, 0.7553, 1.0126], ["O", "2i", 0.1016, 0.1688, 0.8307], ["O", "2i", 0.1267, 0.9069, 0.8222], ["O", "2i", 0.1274, 0.7445, 0.5172], ["O", "2i", 0.1721, 0.3811, 0.6665], ["O", "2i", 0.1644, 0.1327, 0.09], ["O", "2i", 0.2126, 0.9649, 0.3263], ["O", "2i", 0.2219, 0.3327, 0.4082], ["O", "2i", 0.2556, 0.4803, 0.1916], ["O", "2i", 0.348, 0.6302, 0.6428], ["O", "2i", 0.3491, 0.7958, 0.9418], ["O", "2i", 0.3744, 0.1973, 0.9757], ["O", "2i", 0.4381, 0.6891, 0.1384], ["O", "2i", 0.4431, 0.4221, 0.6865], ["O", "2i", 0.4281, 0.9907, 0.7703], ["O", "2i", 0.4435, 0.7852, 0.431]], "relaxed_in": "r²SCAN+U (U = 2.3 eV on Co)", "starting_structure": "a calculated one from the Materials Project"}, "values": {"filled_shells": {"Co 3d": {"electrons_per_atom": 6.7, "centre_eV": -5.58, "lower_mark_eV": -8.1, "upper_mark_eV": -2.1}, "P 3p": {"electrons_per_atom": 1.1, "centre_eV": -6.29, "lower_mark_eV": -10.4, "upper_mark_eV": -2.0}, "O 2p": {"electrons_per_atom": 4.9, "centre_eV": -3.73, "lower_mark_eV": -8.1, "upper_mark_eV": -1.0}}, "shares_within_0.3_eV_of_the_valence_band_top_percent": {"O 2p": 93, "P 3p": 3, "Co 3d": 1, "the rest": 3}, "shares_within_0.3_eV_of_the_conduction_band_bottom_percent": {"Co 3d": 82, "O 2p": 16, "P 3p": 1, "the rest": 1}, "shares_of_the_highest_filled_state_percent": {"O 2p": 93, "P 3p": 3, "Co 3d": 2, "the rest": 2}, "shares_of_the_lowest_empty_state_percent": {"Co 3d": 81, "O 2p": 17, "P 3p": 1, "the rest": 1}}, "ground_state": {"method": "r²SCAN+U", "program": "our DFT code", "energy_above_hull_meV_per_atom": 65, "magnetic_order": "antiferromagnetic", "kind_of_order_is_decided_in_this_method": false}, "notes_on_the_results": {"notes": ["What a shell has below the lowest energy that is counted, as in the 2s bands of N, O and F, is left out, so its count can be short. That limit may run through a band here, so the marks and centres of P 3p may depend on it.", "The remaining notes are on the crystal's structure and ground state.", "The crystal's relaxation moved far from the starting structure.", "The crystal lies 65 meV per atom above another structure of this formula, one from the Materials Project in space group Pbcm.", "The electrons with a U may settle in several states, and this is the lowest that a search found in this cell."]}, "run_times": {"this_property": ["Our DFT code, r²SCAN+U single point with density of states (104 atoms, 36 k-points, 168-point k-mesh for the density of states, spin-polarised): 25 min on 32 vCPUs (Intel Xeon)."]}}